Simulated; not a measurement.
{"formula": "K2AgYCl6", "space_group": "P2_1/c", "property": "orbital make-up of the electronic states", "method": {"name": "r²SCAN+rVV10, with Löwdin's projections of the states", "program": "our DFT code", "known_error": "In our tests on 61 crystals, our DFT code and VASP agreed within 0.05 eV on a centre and 1 point on a share nine times in ten, but another choice of orbitals often changes a share by 10 to 60% of itself, and typically moves a centre by 0.1 eV, or by 0.3 for an early metal's d and 0.7 for a metal's p."}, "notes": ["Our DFT code projects the states on free atoms' orbitals, made orthogonal by Löwdin's method, and our own script averages over energy, so counts and shares are approximate.", "A shell's centre is the mean energy of the middle 80% of its filled states, over all its element's atoms, and its marks are the means around their 10% and 90% points. Its count includes its share of the bonds, so a formally empty shell has one too.", "Energies are from the valence-band top, and states are counted down to −12 eV, or −17 for K 3p, Y 4d and Cl 3p. A shell may have gaps between its marks, so its centre is a mean and needn't be a level. Weight in a distant band can pull a mark far out, and the centre too.", "The shares of the highest filled and the lowest empty state are means over any states that are degenerate with them. Those within 0.3 eV can differ, since a flatter band nearby can outweigh that state.", "The rest of the states lies in shells that aren't named, such as most elements' outer s, or in no orbital, as between the atoms. At the lowest empty state it is so large that the named shells are a poor description. Most metals' empty p shells aren't projected on, so their neighbours' counts and shares take in part of that weight.", "The d shell of Y is wide enough to take in part of the neighbours' states, so its weight in the filled states can be too high.", "The remaining notes are on the crystal's structure and ground state.", "r²SCAN+rVV10 puts Cu's and Ag's filled d levels too high, so such a compound's gap is typically 1 to 2 eV too narrow, and can close."], "values": {"filled_shells": {"K 3p": {"electrons_per_atom": 6.0, "centre_eV": -12.11, "lower_mark_eV": -12.2, "upper_mark_eV": -12.0}, "Ag 4d": {"electrons_per_atom": 9.9, "centre_eV": -1.42, "lower_mark_eV": -3.2, "upper_mark_eV": -0.2}, "Y 4d": {"electrons_per_atom": 1.6, "centre_eV": null, "lower_mark_eV": null, "upper_mark_eV": -1.5}, "Cl 3p": {"electrons_per_atom": 5.6, "centre_eV": -2.28, "lower_mark_eV": -3.4, "upper_mark_eV": -1.2}}, "shares_within_0.3_eV_of_the_valence_band_top_percent": {"Ag 4d": 56, "Cl 3p": 40, "Y 4d": 2, "the rest": 3}, "shares_within_0.3_eV_of_the_conduction_band_bottom_percent": {"Y 4d": 59, "Cl 3p": 6, "the rest": 35}, "shares_of_the_highest_filled_state_percent": {"Ag 4d": 54, "Cl 3p": 44, "the rest": 2}, "shares_of_the_lowest_empty_state_percent": {"Y 4d": 55, "Cl 3p": 3, "the rest": 41}}, "structure": {"cell": {"a": 7.039, "b": 7.545, "c": 12.23, "beta": 123.69}, "sites": [["K", "4e", 0.2179, 0.0816, 0.7485], ["Ag", "2a", 0, 0, 0], ["Y", "2d", 0.5, 0, 0.5], ["Cl", "4e", 0.1438, 0.187, 0.45], ["Cl", "4e", 0.2677, 0.703, 0.4492], ["Cl", "4e", 0.357, 0.0255, 0.2515]], "relaxed_in": "r²SCAN+rVV10", "starting_structure": "a calculated one from the Alexandria database"}, "ground_state": {"method": "r²SCAN+rVV10", "program": "our DFT code", "energy_above_hull_meV_per_atom": 23, "magnetic_order": "none"}, "notes_on_the_results": {"notes": ["Part of Y 4d lies far down, among the s bands, which pull its lower mark down to −14.4 eV, and can pull its centre too, which comes out at −4.35 eV, so neither is given as a value.", "The highest energy at which K 3p holds most of the states is −12.03 eV, and the next band begins 7.95 eV above that."]}, "run_times": {"this_property": ["Our DFT code, r²SCAN+rVV10 single point with density of states (20 atoms, 48 k-points, 384-point k-mesh for the density of states): 40 s on 16 vCPUs (AMD EPYC)."]}}